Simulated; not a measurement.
{"formula": "GaAl(BO3)2", "space_group": "R-3", "property": "Seebeck coefficient against doping and temperature", "of": {"carriers": "holes"}, "method": {"name": "Boltzmann equation at a constant relaxation time, on HSE06's bands with spin–orbit coupling, as our own script fitted them to its levels and r²SCAN's", "program": "The DFT code and BoltzTraP2 26.3.1", "known_error": "In our only tests with gaps over 1 eV in r²SCAN, on three oxides and TiCoSb, whose gaps reach 2.2 eV, it fell short of all 14 measured coefficients, typically by a third."}, "notes": ["BoltzTraP2 interpolated the bands from 186 k-points that symmetry leaves distinct, and misses further points near the edges by about 1 meV.", "Each mass is that of one parabolic band with as many holes and the same conductivity or Seebeck coefficient.", "The values without an axis are for grains of all orientations side by side.", "While one sign of carrier conducts, the coefficient depends on how the relaxation time changes with energy, and not on its length. The second set of values has scattering in proportion to the density of states, which in doped crystals missed measurements by more, nearly always falling short, and sometimes had the wrong sign.", "Doping only moves the Fermi level in the static crystal's bands, which is crude at 10²¹ per cm³. Phonon drag and polarons are left out, and whether the crystal can be so doped or so heated isn't calculated.", "The remaining notes are on the crystal's structure and ground state.", "The gap in r²SCAN is typically 20 to 30% too narrow, by our tests."], "caution": "Some of these results are doubtful; see the notes after them.", "structure": {"cell": {"a": 4.519, "c": 13.97}, "sites": [["Ga", "3a", 0, 0, 0], ["Al", "3b", 0, 0, 0.5], ["B", "6c", 0, 0, 0.2482], ["O", "18f", 0.0094, 0.3092, 0.2482]], "relaxed_in": "r²SCAN", "starting_structure": "a calculated one from the Alexandria database"}, "values": {"net_doping_per_cm3": [1e+18, 1e+19, 1e+20, 1e+21], "seebeck_coefficient_microvolt_per_K": {"300 K": [678, 480, 286, 126], "600 K": [795, 597, 400, 216], "900 K": [857, 658, 461, 268]}, "seebeck_coefficient_with_scattering_by_density_of_states_microvolt_per_K": {"300 K": [606, 408, 219, 55], "600 K": [706, 508, 312, 128], "900 K": [773, 575, 378, 188]}, "seebeck_coefficient_by_axis_microvolt_per_K": {"a": {"300 K": [673, 475, 280, 117], "600 K": [783, 585, 388, 204], "900 K": [845, 647, 449, 257]}, "c": {"300 K": [693, 495, 302, 147], "600 K": [821, 623, 426, 241], "900 K": [878, 680, 482, 288]}}, "conductivity_over_relaxation_time_1e18_per_ohm_m_s": {"300 K": [0.014, 0.14, 1.4, 13], "600 K": [0.011, 0.11, 1.1, 11], "900 K": [0.0091, 0.091, 0.91, 8.7]}, "conductivity_over_relaxation_time_by_axis_1e18_per_ohm_m_s": {"a": {"300 K": [0.016, 0.16, 1.6, 14], "600 K": [0.012, 0.12, 1.2, 11], "900 K": [0.0089, 0.089, 0.88, 8.3]}, "c": {"300 K": [0.011, 0.11, 1.1, 12], "600 K": [0.011, 0.11, 1.1, 11], "900 K": [0.0096, 0.096, 0.96, 9.4]}}, "fermi_level_below_the_valence_band_top_eV": {"300 K": [-0.13, -0.07, -0.01, 0.08], "600 K": [-0.34, -0.22, -0.1, 0.03], "900 K": [-0.58, -0.4, -0.22, -0.03]}, "conductivity_mass_in_electron_masses": {"300 K": [2.0, 2.0, 2.0, 2.1], "600 K": [2.5, 2.5, 2.5, 2.7], "900 K": [3.1, 3.1, 3.1, 3.3]}, "seebeck_mass_in_electron_masses": {"300 K": [4.2, 4.2, 4.2, 4.8], "600 K": [5.2, 5.2, 5.2, 5.5], "900 K": [5.6, 5.6, 5.6, 5.7]}, "highest_power_factor_over_relaxation_time_1e10_W_per_m_K2_s": {"300 K": 21, "600 K": 49, "900 K": 62}, "doping_at_that_power_factor_per_cm3": {"300 K": 1e+21, "600 K": 1e+21, "900 K": 1e+21}, "seebeck_coefficient_at_that_power_factor_microvolt_per_K": {"300 K": 126, "600 K": 216, "900 K": 268}, "gap_of_these_bands_eV": 7.05}, "ground_state": {"method": "r²SCAN", "program": "dft", "energy_above_hull_meV_per_atom": 0, "magnetic_order": "none"}, "notes_on_the_results": {"notes": ["The bands are r²SCAN's, corrected by a fit to HSE06's own levels at 62 k-points. Near the edges the fit misses a point that is left out of it by about 1 meV, on average.", "The bands have a gap of 7.05 eV, against a gap of 5.85 eV in r²SCAN with spin–orbit coupling.", "Within 0.3 eV of their top, the valence bands have maxima at Γ (one valley, shared by 2 bands) and at a point near k = (0.35, 0.23, 0.44) (6 valleys, 0.29 eV lower). Here k is in the reciprocal axes of the conventional cell. Valleys with a barrier of under 15 meV between them count as one.", "The highest power factor is sought among the dopings of 10¹⁷ to 10²¹ per cm³ that give the coefficient the carriers' own sign, and leave the Fermi level within 0.5 eV of the gap. At 300, 600 and 900 K it is still rising at one of those limits."]}, "run_times": {"this_property": ["r²SCAN+SOC single point with band energies, 3 runs (10 atoms, 100 k-points): from 7 s (bands at 25 k-points) to 11 s (bands at 115 k-points) on 16 vCPUs (AMD EPYC), summing to 27 s.", "r²SCAN+SOC single point with band energies, 2 runs (10 atoms, 100 k-points): 11 s (bands at 14 k-points) and 11 s (bands at 5 k-points) on 4 vCPUs (AMD EPYC).", "Gaussian-process model of a hybrid's correction to the bands, 3 runs: 1 to 2 s each on 4 vCPUs (Intel Xeon), summing to 4 s.", "HSE06+SOC single point with band energies, 2 runs (10 atoms, 4×4×4 k-mesh, light settings): 35 s (bands at 20 k-points) and 51 s (bands at 28 k-points) on 16 vCPUs (AMD EPYC).", "BoltzTraP2, band interpolation and Boltzmann transport (10 atoms, 6 bands, 186 irreducible k-points): 8 s on 4 vCPUs (Intel Xeon).", "BoltzTraP2, band interpolation and search for valleys (10 atoms, 6 bands, 186 irreducible k-points): 3 s on 4 vCPUs (Intel Xeon).", "Together these used 33 vCPU-minutes."]}}